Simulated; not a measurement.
{"material": "Pnma CoB(210) on Im-3m Nb(110)", "family": "joints between two conductors", "design": {"substrate": "Nb", "film": "CoB", "fit": 1}, "method": "One abrupt interface between two stoichiometric slabs in vacuum, at 0 K, with the film strained to the substrate. Indices are on the axes of each space group's standard setting. Each crystal was relaxed beforehand in r²SCAN+rVV10 in VASP. The learned potential PET-MAD ranked its faces and endings, and with D3 chose the arrangement, and but for magnetic metals and some other magnets set the film's thinning and inner displacements and each slab's far face, which DFT holds as they are. r²SCAN+rVV10 in our DFT code (PAW, 480 eV, dipole correction) relaxed up to 6 Å on each side of the interface, and the same atoms of each slab alone, for up to three pairs of endings. The values are those of the pair with the highest work of separation less the cost of its two cuts, which is the potential's less what the bare slabs gain in DFT.", "check_against_measurements": {"summary": "The works were compared with published values for 30 pairs. The 6 pairs of solid elements, whose values rest on estimated surface energies, were 0.27 J/m² off (root mean square), but the 24 of a metal on a carbide, nitride or boride, mostly measured as liquid drops and then raised by 28% (the median by which the solid metals' calculated surface energies exceed their liquids' measured surface tensions), were 1.3 J/m² too high on average, and their differences hardly beat predicting none (1.15 against 1.26 J/m²). The work functions of 41 faces, nearly all of elements, were 0.31 eV off, and 0.11 eV too low on average. Works between other compounds, and the distance, are unchecked. About a fifth of the library was added after this comparison: most of its magnets, ordered alloys and semimetals, every crystal of over 24 atoms, and those with Pr, Nd or a noble gas.", "properties": {"work of separation": {"bar": "missed, with an error in a change of 1.18 J/m², against a bar of 0.45 and 1.44 for predicting no change", "least_change_taken_as_resolved": "1.45 J/m²"}, "contact potential": {"bar": "missed, with an error in a change of 0.41 eV, against a bar of 0.30 and 0.82 for predicting no change", "least_change_taken_as_resolved": "0.45 eV"}}}, "warnings": ["Nothing tests how far the two crystals would react in time, or whether this interface could be grown. Other faces, endings or oxygen contents can give very different values."], "substrate": {"formula": "Nb", "space_group": "Im-3m", "lattice_lengths_A": [3.294, 3.294, 3.294], "face": "(110)", "cells_in_the_ending": 1, "outer_planes_before_relaxing": "Nb, Nb at 2.3 Å", "bare_work_function_eV": 4.7}, "film": {"formula": "CoB", "space_group": "Pnma", "lattice_lengths_A": [5.106, 3.041, 3.88], "face": "(210)", "cells_in_the_ending": 1, "outer_planes_before_relaxing": "Co₂B₂, Co₂B₂ at 0.6 Å, Co₂B₂ at 2.0 Å, Co₂B₂ at 2.6 Å", "on_the_relaxed_bare_face": "each element's outermost atom lies at a depth of 0.0 Å for B and 0.2 Å for Co", "note": "The lattice lengths are the unstrained crystal's, and the bare levels the strained film's.", "bare_work_function_eV": 5.36}, "fit": "3 cells of CoB(210) on 12 of Nb(110), with [1-20] along [1-12], in 92.1 Å² and 204 atoms; the film is strained by +1.6% and −2.0% in the plane and +0.6% along its normal", "values": {"work_of_separation_J_per_m2": 4.94, "shortest_distance_across_A": 2.16, "contact_potential_eV": 0.66}, "standard_errors": {}, "definitions": {"work_of_separation_J_per_m2": "The energy to part the interface into two relaxed slabs, with the film still strained.", "shortest_distance_across_A": "The shortest distance between an atom of the substrate and one of the film.", "contact_potential_eV": "The film's work function less the substrate's, on the bare faces that join."}, "search": ["the learned potential PET-MAD, with D3's dispersion, relaxed 32 placings, and has a work of separation of 4.85 J/m² for this one", "CoB ends, before relaxing and in one cell of its face, in Co₂B₂, Co₂B₂ at 0.6 Å, Co₂B₂ at 2.0 Å, Co₂B₂ at 2.6 Å"], "other_endings": [], "bonding": "shortest distance across 2.16 Å (B–Nb, the film's atom first); contacts within 1.17 times their covalent radii and 0.7 Å of both atoms' shortest: B–Nb 19.5 per nm² at 2.16–2.88 Å, Co–Nb 20.6 per nm² at 2.37–2.92 Å", "structure": {"cell_A": [[0.0, 8.069, 0.0], [-11.412, 0.0, 0.0], [0.0, 0.0, 35.84]], "symbols": "Nb Nb Nb Nb Nb Nb Nb Nb Nb Nb Nb Nb Nb Nb Nb Nb Nb Nb Nb Nb Nb Nb Nb Nb Nb Nb Nb Nb Nb Nb Nb Nb Nb Nb Nb Nb Nb Nb Nb Nb Nb Nb Nb Nb Nb Nb Nb Nb Nb Nb Nb Nb Nb Nb Nb Nb Nb Nb Nb Nb B B Co Co Co Co B B B B Co Co Co Co B B B B Co Co Co Co B B B B Co Co Co Co B B B B Co Co Co Co B B B B Co Co Co Co B B B B Co Co Co Co B B B B Co Co Co Co B B B B Co Co Co Co B B B B Co Co Co Co B B B B Co Co Co Co B B B B Co Co Co Co B B B B Co Co Co Co B B B B Co Co Co Co B B B B Co Co Co Co B B B B Co Co Co Co B B B B Co Co Co Co B B B B Co Co Co Co B B", "substrate_atoms": 60, "positions_from_the_learned_potential_A": [[-8.56, 8.07, 7.12], [-7.61, 1.34, 9.34], [-8.56, -0.0, 11.69], [-7.62, 1.31, 14.04], [-8.57, 7.87, 16.44], [-9.51, 2.69, 7.12], [-8.56, 4.03, 9.34], [-9.51, 2.69, 11.69], [-8.56, 3.99, 14.02], [-9.47, 2.51, 16.52], [-10.46, 5.38, 7.12], [-9.51, 6.72, 9.34], [-10.46, 5.38, 11.69], [-9.5, 6.69, 14.0], [-10.49, 5.18, 16.28], [-5.71, 8.07, 7.12], [-4.76, 1.34, 9.34], [-5.71, -0.0, 11.69], [-4.76, 1.34, 13.99], [-5.7, 0.0, 16.54], [-6.66, 2.69, 7.12], [-5.71, 4.03, 9.34], [-6.66, 2.69, 11.69], [-5.71, 4.09, 14.0], [-6.64, 2.74, 16.21], [-7.61, 5.38, 7.12], [-6.66, 6.72, 9.34], [-7.61, 5.38, 11.69], [-6.65, 6.74, 14.08], [-7.62, 5.3, 16.35], [-2.86, 8.07, 7.12], [-1.9, 1.34, 9.34], [-2.85, -0.0, 11.69], [-1.89, 1.38, 14.02], [-2.79, 0.09, 16.26], [-3.81, 2.69, 7.12], [-2.86, 4.03, 9.34], [-3.8, 2.69, 11.69], [-2.85, 4.07, 14.0], [-3.84, 2.88, 16.23], [-4.76, 5.38, 7.12], [-3.81, 6.72, 9.34], [-4.75, 5.38, 11.69], [-3.8, 6.75, 14.05], [-4.69, 5.5, 16.52], [-0.0, 8.07, 7.12], [-10.46, 1.34, 9.34], [0.0, 0.0, 11.69], [-10.46, 1.33, 14.07], [-11.41, 0.02, 16.37], [-0.95, 2.69, 7.12], [-0.0, 4.03, 9.34], [-0.95, 2.69, 11.69], [-11.41, 3.98, 14.04], [-1.09, 2.75, 16.53], [-1.9, 5.38, 7.12], [-0.95, 6.72, 9.34], [-1.9, 5.38, 11.69], [-0.93, 6.73, 13.98], [-1.83, 5.39, 16.3], [-9.3, 6.94, 28.72], [-8.42, 2.91, 28.72], [-8.42, 0.81, 28.52], [-9.3, 4.85, 28.52], [-11.23, 6.5, 28.19], [-10.3, 2.46, 28.19], [-10.31, 0.3, 28.23], [-11.22, 4.34, 28.23], [-9.35, 1.23, 26.83], [-8.37, 5.26, 26.83], [-8.39, 3.15, 26.67], [-9.33, 7.19, 26.67], [-11.23, 0.74, 26.24], [-10.29, 4.77, 26.24], [-10.29, 2.64, 26.13], [-11.23, 6.67, 26.14], [-9.35, 3.58, 24.87], [-8.37, 7.61, 24.87], [-8.37, 5.48, 24.73], [-9.35, 1.44, 24.73], [-11.26, 3.09, 24.31], [-10.27, 7.12, 24.31], [-10.27, 4.97, 24.15], [-11.25, 0.94, 24.16], [-9.35, 5.94, 22.91], [-8.37, 1.9, 22.91], [-8.37, 7.82, 22.76], [-9.35, 3.79, 22.76], [-11.25, 5.43, 22.33], [-10.27, 1.41, 22.36], [-10.27, 7.32, 22.21], [-11.24, 3.31, 22.19], [-9.33, 0.2, 20.99], [-8.38, 4.24, 20.91], [-8.38, 2.12, 20.82], [-9.35, 6.11, 20.79], [-11.25, 7.77, 20.46], [-10.28, 3.75, 20.35], [-10.27, 1.63, 20.3], [-11.24, 5.64, 20.2], [-9.32, 2.54, 18.95], [-8.39, 6.59, 18.9], [-8.41, 4.41, 18.71], [-9.31, 0.43, 18.94], [-11.23, 1.96, 18.53], [-10.28, 6.21, 18.41], [-10.36, 3.86, 18.23], [-11.19, 8.01, 18.53], [-1.69, 6.94, 28.72], [-0.81, 2.91, 28.72], [-0.81, 0.81, 28.52], [-1.69, 4.85, 28.52], [-3.62, 6.5, 28.19], [-2.69, 2.46, 28.19], [-2.7, 0.3, 28.23], [-3.61, 4.34, 28.23], [-1.74, 1.23, 26.83], [-0.76, 5.26, 26.83], [-0.78, 3.15, 26.67], [-1.73, 7.19, 26.67], [-3.62, 0.74, 26.24], [-2.69, 4.77, 26.24], [-2.68, 2.64, 26.13], [-3.62, 6.67, 26.14], [-1.74, 3.58, 24.87], [-0.76, 7.61, 24.87], [-0.77, 5.48, 24.73], [-1.74, 1.44, 24.73], [-3.65, 3.09, 24.31], [-2.66, 7.12, 24.31], [-2.67, 4.97, 24.15], [-3.64, 0.94, 24.16], [-1.74, 5.94, 22.91], [-0.76, 1.9, 22.91], [-0.76, 7.82, 22.76], [-1.75, 3.79, 22.76], [-3.65, 5.43, 22.34], [-2.67, 1.4, 22.34], [-2.67, 7.32, 22.2], [-3.63, 3.3, 22.19], [-1.73, 0.2, 20.96], [-0.77, 4.25, 20.92], [-0.77, 2.11, 20.84], [-1.74, 6.12, 20.8], [-3.63, 7.77, 20.4], [-2.64, 3.73, 20.35], [-2.65, 1.61, 20.23], [-3.64, 5.62, 20.24], [-1.74, 2.54, 18.93], [-0.8, 6.58, 18.9], [-0.77, 4.48, 18.77], [-1.71, 0.37, 18.83], [-3.63, 1.9, 18.4], [-2.74, 6.15, 18.47], [-2.67, 3.93, 18.1], [-3.72, 7.93, 18.3], [-5.5, 6.94, 28.72], [-4.62, 2.91, 28.72], [-4.62, 0.81, 28.52], [-5.5, 4.85, 28.52], [-7.42, 6.5, 28.19], [-6.49, 2.46, 28.19], [-6.51, 0.3, 28.23], [-7.41, 4.34, 28.23], [-5.55, 1.23, 26.83], [-4.57, 5.26, 26.83], [-4.58, 3.15, 26.67], [-5.53, 7.19, 26.67], [-7.43, 0.74, 26.24], [-6.49, 4.77, 26.24], [-6.49, 2.64, 26.13], [-7.43, 6.67, 26.14], [-5.54, 3.58, 24.87], [-4.57, 7.61, 24.87], [-4.57, 5.48, 24.73], [-5.54, 1.44, 24.73], [-7.45, 3.09, 24.31], [-6.46, 7.12, 24.31], [-6.47, 4.97, 24.15], [-7.45, 0.94, 24.16], [-5.55, 5.94, 22.91], [-4.56, 1.9, 22.91], [-4.56, 7.82, 22.76], [-5.55, 3.79, 22.76], [-7.45, 5.43, 22.33], [-6.47, 1.41, 22.35], [-6.47, 7.32, 22.21], [-7.44, 3.31, 22.19], [-5.54, 0.22, 21.01], [-4.57, 4.23, 20.94], [-4.57, 2.13, 20.8], [-5.54, 6.12, 20.82], [-7.45, 7.75, 20.43], [-6.48, 3.75, 20.32], [-6.49, 1.66, 20.27], [-7.47, 5.62, 20.2], [-5.54, 2.53, 18.84], [-4.63, 6.55, 18.95], [-4.54, 4.37, 18.84], [-5.52, 0.43, 19.02], [-7.43, 1.95, 18.4], [-6.5, 6.12, 18.49], [-6.41, 4.03, 18.14], [-7.35, 8.0, 18.39]], "relaxed_positions_A": [[-8.56, 8.07, 7.12], [-7.61, 1.34, 9.34], [-8.56, 0.0, 11.69], [-7.6, 1.33, 13.97], [-8.51, 7.9, 16.32], [-9.51, 2.69, 7.12], [-8.56, 4.03, 9.34], [-9.51, 2.69, 11.69], [-8.56, 4.0, 13.97], [-9.48, 2.49, 16.44], [-10.46, 5.38, 7.12], [-9.51, 6.72, 9.34], [-10.46, 5.38, 11.69], [-9.5, 6.71, 13.94], [-10.44, 5.23, 16.24], [-5.71, 8.07, 7.12], [-4.76, 1.34, 9.34], [-5.71, 0.0, 11.69], [-4.73, 1.33, 13.93], [-5.68, -0.0, 16.45], [-6.66, 2.69, 7.12], [-5.71, 4.03, 9.34], [-6.66, 2.69, 11.69], [-5.7, 4.07, 13.94], [-6.59, 2.72, 16.19], [-7.61, 5.38, 7.12], [-6.66, 6.72, 9.34], [-7.61, 5.38, 11.69], [-6.64, 6.72, 13.99], [-7.6, 5.3, 16.28], [-2.86, 8.07, 7.12], [-1.9, 1.34, 9.34], [-2.85, 0.0, 11.69], [-1.89, 1.37, 13.95], [-2.8, 0.08, 16.24], [-3.81, 2.69, 7.12], [-2.86, 4.03, 9.34], [-3.8, 2.69, 11.69], [-2.83, 4.07, 13.92], [-3.81, 2.87, 16.15], [-4.76, 5.38, 7.12], [-3.81, 6.72, 9.34], [-4.75, 5.38, 11.69], [-3.77, 6.73, 13.97], [-4.69, 5.5, 16.41], [-0.0, 8.07, 7.12], [-10.46, 1.34, 9.34], [0.0, 0.0, 11.69], [-10.46, 1.34, 14.0], [-11.33, 0.06, 16.37], [-0.95, 2.69, 7.12], [-0.0, 4.03, 9.34], [-0.95, 2.69, 11.69], [-11.39, 4.01, 13.98], [-1.07, 2.76, 16.43], [-1.9, 5.38, 7.12], [-0.95, 6.72, 9.34], [-1.9, 5.38, 11.69], [-0.92, 6.74, 13.94], [-1.82, 5.44, 16.28], [-9.34, 6.93, 28.7], [-8.46, 2.9, 28.7], [-8.46, 0.81, 28.5], [-9.34, 4.84, 28.5], [-11.27, 6.49, 28.17], [-10.33, 2.45, 28.17], [-10.35, 0.3, 28.21], [-11.25, 4.33, 28.21], [-9.39, 1.22, 26.81], [-8.41, 5.25, 26.81], [-8.42, 3.15, 26.65], [-9.37, 7.18, 26.65], [-11.27, 0.73, 26.22], [-10.33, 4.77, 26.22], [-10.33, 2.64, 26.11], [-11.27, 6.67, 26.11], [-9.39, 3.57, 24.85], [-8.41, 7.61, 24.85], [-8.41, 5.47, 24.71], [-9.38, 1.44, 24.71], [-11.29, 3.08, 24.29], [-10.31, 7.11, 24.29], [-10.31, 4.97, 24.13], [-11.29, 0.93, 24.13], [-9.39, 5.93, 22.89], [-8.41, 1.9, 22.89], [-8.4, 7.82, 22.74], [-9.39, 3.78, 22.74], [-11.28, 5.43, 22.31], [-10.32, 1.41, 22.33], [-10.31, 7.32, 22.19], [-11.28, 3.31, 22.17], [-9.35, 0.22, 20.96], [-8.43, 4.26, 20.9], [-8.41, 2.13, 20.78], [-9.38, 6.13, 20.76], [-11.27, 7.79, 20.43], [-10.33, 3.77, 20.31], [-10.31, 1.63, 20.26], [-11.28, 5.65, 20.17], [-9.35, 2.55, 18.91], [-8.44, 6.61, 18.85], [-8.43, 4.42, 18.66], [-9.37, 0.43, 18.83], [-11.27, 2.01, 18.48], [-10.33, 6.23, 18.39], [-10.38, 3.87, 18.19], [-11.26, 8.02, 18.53], [-1.73, 6.93, 28.7], [-0.85, 2.9, 28.7], [-0.85, 0.81, 28.5], [-1.73, 4.84, 28.5], [-3.66, 6.49, 28.17], [-2.73, 2.45, 28.17], [-2.74, 0.3, 28.21], [-3.65, 4.33, 28.21], [-1.78, 1.22, 26.81], [-0.8, 5.25, 26.81], [-0.82, 3.15, 26.65], [-1.76, 7.18, 26.65], [-3.66, 0.73, 26.22], [-2.72, 4.77, 26.22], [-2.72, 2.64, 26.11], [-3.66, 6.67, 26.11], [-1.78, 3.57, 24.85], [-0.8, 7.61, 24.85], [-0.8, 5.47, 24.71], [-1.78, 1.44, 24.71], [-3.69, 3.08, 24.29], [-2.7, 7.11, 24.29], [-2.7, 4.97, 24.13], [-3.68, 0.93, 24.13], [-1.78, 5.93, 22.89], [-0.8, 1.9, 22.89], [-0.8, 7.82, 22.74], [-1.78, 3.78, 22.74], [-3.68, 5.43, 22.32], [-2.71, 1.41, 22.32], [-2.71, 7.32, 22.17], [-3.67, 3.3, 22.16], [-1.77, 0.21, 20.95], [-0.82, 4.25, 20.9], [-0.82, 2.12, 20.79], [-1.77, 6.12, 20.76], [-3.65, 7.77, 20.36], [-2.7, 3.75, 20.3], [-2.7, 1.61, 20.2], [-3.68, 5.62, 20.21], [-1.78, 2.54, 18.89], [-0.85, 6.58, 18.86], [-0.8, 4.46, 18.71], [-1.77, 0.38, 18.78], [-3.67, 1.92, 18.33], [-2.78, 6.16, 18.43], [-2.7, 3.94, 18.07], [-3.76, 7.94, 18.28], [-5.54, 6.93, 28.7], [-4.65, 2.9, 28.7], [-4.65, 0.81, 28.5], [-5.54, 4.84, 28.5], [-7.46, 6.49, 28.17], [-6.53, 2.45, 28.17], [-6.54, 0.3, 28.21], [-7.45, 4.33, 28.21], [-5.58, 1.22, 26.81], [-4.61, 5.25, 26.81], [-4.62, 3.15, 26.65], [-5.57, 7.18, 26.65], [-7.47, 0.73, 26.22], [-6.53, 4.77, 26.22], [-6.53, 2.64, 26.11], [-7.47, 6.67, 26.11], [-5.58, 3.57, 24.85], [-4.61, 7.61, 24.85], [-4.61, 5.47, 24.71], [-5.58, 1.44, 24.71], [-7.49, 3.08, 24.29], [-6.5, 7.11, 24.29], [-6.51, 4.97, 24.13], [-7.48, 0.93, 24.13], [-5.59, 5.93, 22.89], [-4.6, 1.9, 22.89], [-4.6, 7.82, 22.74], [-5.59, 3.78, 22.74], [-7.48, 5.43, 22.31], [-6.52, 1.42, 22.33], [-6.52, 7.32, 22.18], [-7.47, 3.31, 22.16], [-5.56, 0.23, 20.98], [-4.62, 4.24, 20.92], [-4.62, 2.13, 20.76], [-5.58, 6.13, 20.78], [-7.47, 7.78, 20.38], [-6.53, 3.76, 20.29], [-6.52, 1.67, 20.24], [-7.5, 5.64, 20.17], [-5.57, 2.55, 18.82], [-4.67, 6.55, 18.92], [-4.58, 4.38, 18.76], [-5.56, 0.45, 18.97], [-7.46, 1.98, 18.36], [-6.53, 6.16, 18.42], [-6.47, 4.04, 18.14], [-7.39, 8.03, 18.35]], "largest_force_eV_per_A": 0.072}, "run_times": ["structure search with the learned potential PET-MAD and D3 (204 atoms): 297 s on 16 vCPUs (AMD EPYC).", "r²SCAN+rVV10 relaxation of a slab in our DFT code, 3 runs (60 to 204 atoms): 25 to 663 s each on 16 vCPUs (AMD EPYC, Intel Xeon).", "r²SCAN+rVV10 single point of a slab in our DFT code (204 atoms): 393 s on 60 vCPUs (Intel Xeon).", "r²SCAN+rVV10 single point of a slab in our DFT code, 2 runs (60 to 144 atoms): 25 to 152 s each on 16 vCPUs (Intel Xeon)."]}